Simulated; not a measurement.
{"formula": "Zr2Ni9Sn", "space_group": "P4/mmm", "property": "Bader charges", "method": {"name": "r²SCAN, with Bader's analysis of the density", "program": "our DFT code", "known_error": "In our tests on over 100 crystals, our DFT code's and VASP's mean charges of an element differed by 0.01 e in the median, and by about 0.3 e at most, in perchlorates, where our DFT code's match a calculation with all the electrons."}, "notes": ["Sites are numbered by element in the order of the structure's list, and are given only where an element's atoms differ by 0.05 e or more.", "A Bader charge is not an oxidation state: in a salt it's usually smaller, and in an alloy it also counts how the atoms share the space.", "Our own script averages the atoms' charges, and gives any maximum of the density on a bond between two like atoms of a non-metal or metalloid to those atoms.", "Electrons between the atoms, as in an electride, count as an atom's unless the density has a maximum there.", "The values leave out spin–orbit coupling."], "structure": {"cell": {"a": 3.713, "c": 11.072}, "sites": [["Zr", "2g", 0, 0, 0.3321], ["Ni", "1c", 0.5, 0.5, 0], ["Ni", "2e", 0, 0.5, 0.5], ["Ni", "2h", 0.5, 0.5, 0.3314], ["Ni", "4i", 0, 0.5, 0.1657], ["Sn", "1a", 0, 0, 0]], "relaxed_in": "r²SCAN", "starting_structure": "a calculated one from the Alexandria database"}, "values": {"mean_charges_e": {"Zr": 1.57, "Ni": -0.41, "Sn": 0.55}, "charges_of_unlike_sites_e": {"Ni1": -0.2, "Ni2": -0.52, "Ni3": -0.51, "Ni4": -0.36}, "mean_basin_volumes_Å3": {"Zr": 12.0, "Ni": 12.6, "Sn": 14.9}}, "ground_state": {"method": "r²SCAN", "program": "our DFT code", "energy_above_hull_meV_per_atom": 23, "magnetic_order": "none"}, "run_times": {"this_property": ["Our DFT code, r²SCAN single point with Bader charges (12 atoms, 588 k-points): 79 s on 4 vCPUs (Intel Xeon)."]}}